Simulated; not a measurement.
{"formula": "Ir2InGa", "space_group": "P4/mmm", "property": "plasma frequency and Fermi velocity", "method": {"name": "r²SCAN", "program": "The DFT code and BoltzTraP2 26.3.1", "known_error": "In our tests on 28 metals, its plasma frequencies missed the measured ones by 13% in the median and were mostly too high, most of all in the magnets Fe and FeSn, at 1.7 and 2.6 times the measured."}, "notes": ["BoltzTraP2 interpolated the bands from 312 irreducible k-points. The sums over the Fermi surface are at 300 K, without spin–orbit coupling. The plasma frequency is Drude's, unscreened. All electrons are taken to have one mean free path λ, which isn't calculated. Correlations that make electrons heavier are left out."], "structure": {"cell": {"a": 2.989, "c": 6.851}, "sites": [["Ir", "2g", 0, 0, 0.2779], ["In", "1c", 0.5, 0.5, 0], ["Ga", "1d", 0.5, 0.5, 0.5]], "relaxed_in": "r²SCAN", "starting_structure": "a calculated one from the Alexandria database"}, "values": {"plasma_frequency_eV": 6.24, "rms_fermi_velocity_1e5_m_per_s": 8.98, "resistivity_times_mean_free_path_1e-16_ohm_m2": 11.8, "lowest_plasma_frequency_eV": 5.9, "highest_plasma_frequency_eV": 6.85, "resistivity_times_mean_free_path_along_best_axis_1e-16_ohm_m2": 8.81, "resistivity_times_mean_free_path_along_worst_axis_1e-16_ohm_m2": 14.2}, "ground_state": {"method": "r²SCAN", "program": "dft", "energy_above_hull_meV_per_atom": 34, "magnetic_order": "none"}, "notes_on_the_results": {"notes": ["The plasma frequency is 5.90 eV in the ab plane and 6.85 along c, with a root mean square of 6.24. On their own k-mesh, these sums have 0.28 states per eV and atom at the Fermi level.", "The resistivity times λ is 14.2 × 10⁻¹⁶ Ω m² in the ab plane and 8.81 along c, with a harmonic mean of 11.8."]}, "run_times": {"this_property": ["r²SCAN single point with band energies, 3 runs (4 atoms, 648 k-points): from 8 s (bands at 126 k-points) to 10 s (bands at 320 k-points) on 4 vCPUs (AMD EPYC), summing to 27 s.", "BoltzTraP2, band interpolation and Boltzmann transport, 2 runs (4 atoms, 5 bands): 12 s (126 irreducible k-points) and 12 s (312 irreducible k-points) on 4 vCPUs (AMD EPYC).", "Together these used 3.4 vCPU-minutes."]}}